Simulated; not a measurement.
{"formula": "Ni2AuAl", "space_group": "P4/mmm", "property": "plasma frequency and Fermi velocity", "method": {"name": "r²SCAN", "program": "The DFT code and BoltzTraP2 26.3.1", "known_error": "In our tests on 28 metals, its plasma frequencies missed the measured ones by 13% in the median and were mostly too high, most of all in the magnets Fe and FeSn, at 1.7 and 2.6 times the measured."}, "notes": ["BoltzTraP2 interpolated the bands from 360 irreducible k-points. The sums over the Fermi surface are at 300 K, without spin–orbit coupling. The plasma frequency is Drude's, unscreened. All electrons are taken to have one mean free path λ, which isn't calculated. Correlations that make electrons heavier are left out."], "structure": {"cell": {"a": 2.873, "c": 6.202}, "sites": [["Ni", "2g", 0, 0, 0.2813], ["Au", "1c", 0.5, 0.5, 0], ["Al", "1d", 0.5, 0.5, 0.5]], "relaxed_in": "r²SCAN", "starting_structure": "a calculated one from the Alexandria database"}, "values": {"plasma_frequency_eV": 5.4, "rms_fermi_velocity_1e5_m_per_s": 5.32, "resistivity_times_mean_free_path_1e-16_ohm_m2": 9.51, "lowest_plasma_frequency_eV": 5.38, "highest_plasma_frequency_eV": 5.42, "resistivity_times_mean_free_path_along_best_axis_1e-16_ohm_m2": 9.35, "resistivity_times_mean_free_path_along_worst_axis_1e-16_ohm_m2": 9.85}, "ground_state": {"method": "r²SCAN", "program": "dft", "energy_above_hull_meV_per_atom": 71, "magnetic_order": "none"}, "notes_on_the_results": {"notes": ["The plasma frequency is 5.38 eV in the ab plane and 5.42 along c, with a root mean square of 5.40. On their own k-mesh, these sums have 0.50 states per eV and atom at the Fermi level.", "The resistivity times λ is 9.35 × 10⁻¹⁶ Ω m² in the ab plane and 9.85 along c, with a harmonic mean of 9.51.", "The remaining notes are on the crystal's structure and ground state.", "The crystal's relaxation began in space group Pmmm with 4 atoms in the primitive cell, and ended within 0.03 Å of the higher symmetry of space group P4/mmm."]}, "run_times": {"this_property": ["r²SCAN single point with band energies, 3 runs (4 atoms, 968 k-points): from 8 s (bands at 147 k-points) to 13 s (bands at 320 k-points) on 4 vCPUs (Intel Xeon), summing to 30 s.", "BoltzTraP2, band interpolation and Boltzmann transport, 2 runs (4 atoms, 4 bands): 13 s (147 irreducible k-points) and 14 s (360 irreducible k-points) on 4 vCPUs (AMD EPYC).", "Together these used 3.8 vCPU-minutes."]}}